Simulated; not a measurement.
{"formula": "Rb3LaPu2S6", "space_group": "C2/m", "property": "electric field gradients and quadrupole couplings", "method": {"name": "r²SCAN+rVV10", "program": "dft", "known_error": "In our tests on 74 crystals, none a known magnet or with a U, 83 quadrupole couplings lay typically 10% from the measured ones, but small ones can be far off, and in four salts with nearly degenerate d orbitals Fe's Mössbauer splittings were mostly 1.6 to 3 times too large."}, "notes": ["The gradients are for atoms at rest. Vzz is the tensor's principal value of largest size. A coupling is the size of eQVzz/h, for the isotope's tabulated quadrupole moment Q (Stone, IAEA, INDC(NDS)-0833, 2021). A site's number counts its element's sites in the structure's order.", "Spin–orbit coupling is left out, which can move the gradients at and beside Pu. In our tests it moved some heavy elements' by next to nothing, and Bi's in Bi₂Se₃ by over half.", "The gradients are those of the magnetic state, whose order, uneven filling of the orbitals or slight distortion can give a site a gradient or an asymmetry that the structure's symmetry forbids. Where it makes a site's atoms differ, the largest is given. An NQR line leaves out the hyperfine field of that order, which would split it.", "The remaining notes are on the crystal's structure and ground state.", "A partly filled 5f shell has several states in r²SCAN, and a calculation can end in one that is up to 0.1 eV per atom above the lowest, with another gap and another ranking of the magnetic orders.", "r²SCAN puts the filled 5f levels of plutonium too high and the empty ones too low, so the real gap may be much wider than r²SCAN's.", "r²SCAN+rVV10 can choose the wrong magnetic order, or give one to a crystal that really has none."], "caution": "Some of these results are doubtful; see the notes after them.", "structure": {"cell": {"a": 7.315, "b": 12.583, "c": 7.96, "beta": 107.81}, "sites": [["Rb", "2a", 0, 0, 0], ["Rb", "4g", 0, 0.3348, 0], ["La", "2d", 0, 0.5, 0.5], ["Pu", "4h", 0, 0.1669, 0.5], ["S", "4i", 0.2251, 0, 0.6965], ["S", "8j", 0.236, 0.3295, 0.6975]], "relaxed_in": "r²SCAN+rVV10", "starting_structure": "a calculated one from the Alexandria database"}, "values": {"sites": {"Rb1": {"Vzz_1e21_V_per_m2": -5.42, "asymmetry": 0.0, "isotope": "87Rb", "quadrupole_coupling_size_MHz": 17.5, "highest_NQR_line_MHz": 8.74}, "Rb2": {"Vzz_1e21_V_per_m2": -5.43, "asymmetry": 0.01, "isotope": "87Rb", "quadrupole_coupling_size_MHz": 17.5, "highest_NQR_line_MHz": 8.76}, "La": {"Vzz_1e21_V_per_m2": 7.49, "asymmetry": 0.0, "Vzz_axis": "at 57° to its shortest bond (to S)", "isotope": "139La", "quadrupole_coupling_size_MHz": 37.3, "highest_NQR_line_MHz": 8.0}, "Pu": {"Vzz_1e21_V_per_m2": null}, "S1": {"Vzz_1e21_V_per_m2": -0.93, "asymmetry": 0.29, "isotope": "33S", "quadrupole_coupling_size_MHz": 1.56, "highest_NQR_line_MHz": 0.789}, "S2": {"Vzz_1e21_V_per_m2": 0.74, "asymmetry": 0.88, "isotope": "33S", "quadrupole_coupling_size_MHz": 1.25, "highest_NQR_line_MHz": 0.699}}}, "ground_state": {"method": "r²SCAN+rVV10", "program": "dft", "energy_above_hull_meV_per_atom": 1, "magnetic_order": "ferromagnetic", "kind_of_order_is_decided_in_this_method": false}, "notes_on_the_results": {"notes": ["In 10²¹ V/m², Vzz comes out as +15.1 (asymmetry 0.37) at Pu. That isn't given as a value, since the f shell may be partly filled, and this calculation can't be relied on for which of its orbitals are filled.", "Where the asymmetry is near 1, Vzz's sign and axis say little.", "The remaining notes are on the crystal's structure and ground state.", "The ground state's moments on plutonium are the spins alone, without the orbital moments that spin–orbit coupling brings. The real moments on plutonium, and their order, may be quite different, or they may vanish.", "The magnetic order is undecided, since the lowest states are too close to rank with confidence.", "The gap depends on the order: in r²SCAN+rVV10 and on the same k-points, another state, with opposed spins and no net moment, has a gap that is 0.19 eV wider."]}, "run_times": {"this_property": ["r²SCAN+rVV10 single point with electric field gradients (12 atoms, 144 k-points, spin-polarised): 86 s on 16 vCPUs (Intel Xeon)."]}}